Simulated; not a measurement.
{"material": "amorphous Sm₀.₉Nb₀.₁O₁.₆ on GaN", "family": "amorphous insulators on GaN and silicon carbide", "design": {"channel": "GaN", "host": "Sm", "guest": "Nb", "share": 0.1, "nitrogen": 0}, "what": "band alignment of amorphous Sm₀.₉Nb₀.₁O₁.₆ on GaN(0001)", "method": "The line-up is the mean of 10 stacks in r²SCAN, and the insulator's edges are the median of 6 vibrating cells in dielectric-dependent PBE0. All were quenched with the learned potential PET-MAD. The channel's edges are HSE06's, with spin–orbit coupling. The code is our DFT code, but for the channel's lattice and spin–orbit shift and the permittivity, which are VASP's. The interfaces are abrupt, with no interlayer. A stack has a gap if r²SCAN gives it over 0.3 eV at its one k-point. The others are averaged in, and the barriers are unsound if they are the majority. The optical permittivity is from r²SCAN in VASP.", "check_against_measurements": {"summary": "Barriers for holes were compared with 18 photoemission values from three groups, mostly of simple oxides on GaN. A change of insulator within one group's values was 0.63 eV off, against 1.03 eV for predicting no change, but among the metal oxides alone it was hardly better than predicting no change. Barriers for electrons failed the same check (1.6 eV off, no better than no change), and oxynitrides, the interface's own dipole and the other properties are unchecked.", "properties": {"barrier for holes": {"bar": "missed, with an error in a change of 0.63 eV, where 0.5 was allowed and predicting no change gives 1.03", "least_change_taken_as_resolved": "0.65 eV"}}, "failed": {"barrier for electrons": "an error in a change of 1.63 eV, against a bar of 0.50 and 1.60 for predicting no change"}}, "known_limit": "Against 12 measured cases on GaN and SiC, ten of this method's conduction edges were within about 0.8 eV, as often high as low. MgO's was about 3 eV too low, and that of an oxide of Al and Ti 1.5 eV too high. So a change in the barrier for electrons between insulators was no better than predicting none. Where our DFT code holds a lanthanide's 4f shell in the core, it uses pslibrary's PAW files with an added f projector. That projector was set by agreement with VASP, so a repeat in VASP isn't wholly independent.", "caveats": ["The learned potential treated Sm as Y. DFT has Sm with its 4f shell in the core, so the edges leave out any 4f levels.", "By our own rule, a cell is partly crystallised if its cations' strongest Bragg peak is over half a perfect crystal's. Glassy ones have 0.15 to 0.4 of it, and some lie between.", "The hybrid's gaps of these glasses can miss those of real films by about 2 eV either way. Silica's is 9.9 eV against a measured 8.9 (Afanas'ev and Stesmans, 2000), and MgO's barriers on GaN are 2.3 eV for holes and 0.1 for electrons, against a measured 1.2 and 2.8 (Supardan and colleagues, 2019)."], "percent_of_stacks_with_a_gap": 100.0, "channel_gap_ev": 3.154, "values": {"electron_barrier_ev": 1.298, "hole_barrier_ev": 0.943, "insulator_gap_ev": 5.394, "density_g_cm3": 6.79, "optical_permittivity": 4.019}, "standard_errors_of_sampling": {"electron_barrier_ev": 0.157, "hole_barrier_ev": 0.127, "insulator_gap_ev": 0.128, "density_g_cm3": 0.088, "optical_permittivity": 0.06}, "partly_crystallised_but_counted_with_the_rest": {"stacks": "2 of 10", "cells_of_the_glass": "0 of 6"}, "definitions": "The barrier for holes is the channel's valence edge less the insulator's, and that for electrons is the insulator's conduction edge less the channel's. By our own rule, the glass's valence edge passes over one filled level for every 20 anions, which in oxides usually puts it 0.2 to 0.7 eV under the highest, and with nitrogen can put it further. Its conduction edge passes over up to as many empty levels that are spread over fewer than ten atoms.", "run_times": ["r²SCAN and HSE06 on the channel's crystal in our DFT code (4 atoms): 11 s on 16 vCPUs (Intel Xeon).", "melt, quench and vibrations of the glass with PET-MAD, 6 runs (99 atoms): 1,096 to 3,102 s each on 4 vCPUs (AMD EPYC, Intel Xeon).", "r²SCAN relaxation of the glass in our DFT code, 6 runs (99 atoms): 190 to 900 s each on 16 vCPUs (AMD EPYC, Intel Xeon).", "levels of the glass in our DFT code, once with HSE06 and twice with dielectric-dependent PBE0, 6 runs (99 atoms): 248 to 520 s each on 16 vCPUs (AMD EPYC, Intel Xeon).", "melt and quench of the insulator on the channel with PET-MAD, 10 runs (281 atoms): 1,235 to 3,147 s each on 16 vCPUs (AMD EPYC).", "r²SCAN relaxation of the stack in our DFT code, 10 runs (371 atoms): 451 to 1,126 s each on 16 vCPUs (AMD EPYC, Intel Xeon)."]}